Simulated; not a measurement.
{"formula": "Ta2Ni9Zn", "space_group": "P4/mmm", "property": "orbital make-up of the electronic states", "method": {"name": "r²SCAN, with Löwdin's projections of the states", "program": "our DFT code", "known_error": "In our tests on 61 crystals, our DFT code and VASP agreed within 0.05 eV on a centre and 1 point on a share nine times in ten, but another choice of orbitals often changes a share by 10 to 60% of itself, and typically moves a centre by 0.1 eV, or by 0.3 for an early metal's d and 0.7 for a metal's p."}, "notes": ["Our DFT code projects the states on free atoms' orbitals, made orthogonal by Löwdin's method, and our own script averages over energy, so counts and shares are approximate.", "A shell's centre is the mean energy of the middle 80% of its filled states, over all its element's atoms, and its marks are the means around their 10% and 90% points. Its count includes its share of the bonds, so a formally empty shell has one too.", "In our tests against measurement (in arXiv:1505.05245 and arXiv:2007.11150), r²SCAN put the d states of Zn and Cd 1.6 to 3.2 eV too high.", "Energies are from the Fermi level, and states are counted down to −12 eV, or −17 for Ta 5d and Zn 3d. A shell may have gaps between its marks, so its centre is a mean and needn't be a level. Weight in a distant band can pull a mark far out, and the centre too.", "Densities of states are of both spins, and are converged to about 5%, except beside narrow peaks and in dips. Those at the Fermi level are averaged over about 0.1 eV, so beside a steep edge they take in its tail.", "The rest of the states lies in shells that aren't named, such as most elements' outer s, or in no orbital, as between the atoms. Most metals' empty p shells aren't projected on, so their neighbours' counts and shares take in part of that weight.", "These states are calculated without spin–orbit coupling, which would split Ta 5d."], "structure": {"cell": {"a": 3.616, "c": 10.697}, "sites": [["Ta", "2g", 0, 0, 0.3247], ["Ni", "1c", 0.5, 0.5, 0], ["Ni", "2e", 0, 0.5, 0.5], ["Ni", "2h", 0.5, 0.5, 0.3331], ["Ni", "4i", 0, 0.5, 0.1635], ["Zn", "1a", 0, 0, 0]], "relaxed_in": "r²SCAN", "starting_structure": "a calculated one from the Alexandria database"}, "values": {"filled_shells": {"Ta 5d": {"electrons_per_atom": 4.1, "centre_eV": -4.07, "lower_mark_eV": -5.9, "upper_mark_eV": -1.7}, "Ni 3d": {"electrons_per_atom": 8.9, "centre_eV": -2.55, "lower_mark_eV": -4.4, "upper_mark_eV": -1.1}, "Zn 3d": {"electrons_per_atom": 10.0, "centre_eV": -7.53, "lower_mark_eV": -7.7, "upper_mark_eV": -6.8}}, "states_at_the_fermi_level_per_eV_per_atom": 0.1, "mean_states_per_eV_per_atom_in_ranges_from_the_fermi_level": {"−1.5 to 0 eV": 0.89, "−0.3 to 0 eV": 0.078, "0 to 0.3 eV": 0.44, "0 to 1.5 eV": 0.82}, "shares_at_the_fermi_level_percent": {"Ni 3d": 45, "Ta 5d": 15, "the rest": 39}, "states_at_the_fermi_level_per_eV_per_atom_of_its_element": {"Ta 5d": 0.095, "Ni 3d": 0.063, "Zn 3d": 0.001}}, "ground_state": {"method": "r²SCAN", "program": "our DFT code", "energy_above_hull_meV_per_atom": 8, "magnetic_order": "none"}, "notes_on_the_results": {"notes": ["Within 1.5 eV of the Fermi level the density of states, per eV and atom and averaged over about 0.1 eV, is highest (1.75) at the lower end of that range. Within 1.5 eV of the Fermi level it is lowest (0.069) at −0.25 eV."]}, "run_times": {"this_property": ["Our DFT code, r²SCAN single point with density of states (12 atoms, 400 k-points, 1,944-point k-mesh for the density of states): 35 s on 16 vCPUs (AMD EPYC)."]}}